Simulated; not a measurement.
{"formula": "BaPdP2", "space_group": "Amm2", "property": "optical response and colour of a metal", "method": {"name": "r²SCAN+rVV10", "program": "dft", "known_error": "In our tests on 21 metals, its reflectance near 633 nm missed the measured one by 4 percentage points in the median, but by 19 to 28 in copper, TiN and AuAl₂, and in an earlier test by 38 in VN."}, "notes": ["The spectrum is that of independent particles, without local fields or spin–orbit coupling. The free electrons' damping isn't calculated, but taken as 0.1 eV. The transitions between bands are smeared by 0.1 eV, and their lifetimes, which would smooth peaks and dips, are left out.", "A reflectance is a flat surface's at normal incidence, and the colour is that of its mirror reflection in daylight. They and ε are means over polarisations. The film is free-standing and has that mean ε, and the sunlight is AM1.5G. The sphere is far smaller than the wavelength, and a value for a range is a mean over photon energy.", "The lowest plasmon is taken as the first energy at which ε₁ rises through zero with an ε₂ under 2, or under 5 if that zero is sharp. The strongest peak of energy loss can lie far higher."], "values": {"unscreened_plasma_energy_of_free_electrons_eV": 3.35, "least_unscreened_plasma_energy_over_polarisations_eV": 1.76, "polarisation_of_plasmon_and_onset": "along b", "lowest_plasmon_eV": 1.18, "interband_onset_eV": null, "width_of_clear_window_above_plasmon_eV": 0.0, "reflectance_percent": {"450 nm": 30, "550 nm": 35, "633 nm": 30, "650 nm": 28}, "permittivity_at_633_nm": {"ε1": 8.4, "ε2": 7.1}, "interband_ε2": {"0.5 eV": 23, "0.75 eV": 10, "1 eV": 4.1, "1.25 eV": 2.6, "1.5 eV": 3.4, "2 eV": 7.6, "3 eV": 5.3, "5 eV": 6.5}, "colour_CIELAB": {"L*": 64, "a*": -5, "b*": 5, "C*": 7}, "sunlight_absorbed_by_an_opaque_piece_percent": 64, "daylight_through_a_10_nm_film_percent": 43, "width_of_hyperbolic_range_eV": 0.0, "absorption_of_a_small_sphere_in_water_um2_per_um3": {"400 to 700 nm": 13, "700 to 1350 nm": 12}, "mean_interband_ε2_from_800_to_2500_nm": 7.0}, "structure": {"cell": {"a": 4.673, "b": 5.562, "c": 7.535}, "sites": [["Ba", "2a", 0, 0, 0], ["Pd", "2b", 0.5, 0, 0.4266], ["P", "4e", 0.5, 0.1916, 0.7147]], "relaxed_in": "r²SCAN+rVV10", "starting_structure": "a calculated one from the Alexandria database"}, "ground_state": {"method": "r²SCAN+rVV10", "program": "dft", "energy_above_hull_meV_per_atom": 113, "magnetic_order": "none"}, "notes_on_the_results": {"notes": ["The free electrons' plasma energy is 3.35 eV (1.8 along a, 3.9 along b and 3.9 along c). The plasmon is given for light polarised along b, where the crystal conducts best. With the transitions between bands, the lowest plasmon lies at 1.18 eV, where that polarisation's ε₁ rises through zero and ε₂, with the free electrons' part, is 3.3. With such a loss a zero counts only if its width is under a fifth of its energy, and this one's width is 0.23 eV, which depends on the assumed damping. By axis, the lowest plasmons are: none under 8 eV (a zero at 1.20 eV is too damped) along a, 1.18 eV along b and 1.33 eV along c.", "Up to 8 eV, the mean ε₂ of the transitions between bands has local peaks of 11 at 2.2 eV and 12 at 4.0 eV. For light polarised along b, the ε₂ of the transitions between bands is already over 1 at 0.3 eV, the lowest energy that is looked at, so no onset is given. It is over 1 at the plasmon, so no clear window, in which it would stay under 1, opens there.", "At 633 nm, by axis, ε is 4.4 + 1.3i along a, 8.3 + 11i along b and 12 + 9.0i along c. Depending on the polarisation, it reflects 14% along a, 38% along b and 37% along c, a contrast of 25 points by the unrounded values.", "Between 0.5 and 5 eV, a small sphere of it in water absorbs with its most prominent peak at 1.09 eV, where its cross-section for each volume is 22 μm² per μm³ and ε is −2.7 + 3.7i for the polarisation that absorbs most. By 5 eV that cross-section has risen further, to 53. The sphere's plasmon needs ε₁ near −3.5 and a small ε₂.", "From 4.02 eV to 7.20 eV, ε₁ is negative for one polarisation and positive for another, and that is the widest of several such stretches. But to count as hyperbolic it has to be larger in size than ε₂ in both, and no such range is 0.05 eV wide. Within that stretch it comes nearest at 5.09 eV, where ε is 3.4 + 4.8i along a, −4.8 + 6.8i along b and 0.36 + 5.7i along c.", "The remaining notes are on the crystal's structure and ground state.", "The crystal lies 113 meV per atom above another structure of this formula, one from our own calculations in space group Cmcm."]}, "run_times": {"this_property": ["r²SCAN+rVV10 single point with independent-particle optics (4 atoms, 576 k-points, 144-point k-mesh for the optics, 58 bands, k·p interpolation between the k-points): 62 s on 4 vCPUs (Intel Xeon)."]}}